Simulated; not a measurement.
{"formula": "Ba3SrSi8O8N8", "space_group": "P1", "property": "band gap under pressure", "method": {"name": "r²SCAN, from cells of slightly less and more volume with the shape and atoms relaxed, at 0 K", "program": "dft", "known_error": "In our tests of r²SCAN on nine mostly stiff crystals without moments, the gap's dE/d ln V was on average 1.0 eV from the measured one and its dE/dP 7 meV per GPa, though a soft crystal's error per GPa can be many times that."}, "notes": ["The remaining notes are on the crystal's structure and ground state.", "The gap in r²SCAN is typically 20 to 30% too narrow, by our tests."], "caution": "Some of these results are doubtful; see the notes after them.", "values": {"gap_slope_with_pressure_meV_per_GPa": null, "gap_slope_with_log_volume_eV": null, "least_direct_gap_slope_with_log_volume_eV": null, "hydrostatic_bulk_modulus_GPa": null}, "structure": {"cell": {"a": 4.805, "b": 5.502, "c": 14.326, "alpha": 88.92, "beta": 89.24, "gamma": 90.03}, "sites": [["Ba", "1a", 0, 0, 0], ["Ba", "1a", 0.0043, 0.5052, 0.4449], ["Ba", "1a", 0.5022, 0.9864, 0.4973], ["Sr", "1a", 0.4815, 0.4734, 0.9388], ["Si", "1a", 0.4417, 0.9837, 0.7758], ["Si", "1a", 0.4461, 0.4908, 0.672], ["Si", "1a", 0.4679, 0.2013, 0.1717], ["Si", "1a", 0.4668, 0.6947, 0.2652], ["Si", "1a", 0.9642, 0.9992, 0.2714], ["Si", "1a", 0.9709, 0.5023, 0.1678], ["Si", "1a", 0.9436, 0.2961, 0.7708], ["Si", "1a", 0.9473, 0.7995, 0.6767], ["O", "1a", 0.0059, 0.0434, 0.3813], ["O", "1a", -0.0123, 0.3685, 0.878], ["O", "1a", 0, 0.8746, 0.5687], ["O", "1a", 0.0348, 0.5503, 0.0585], ["O", "1a", 0.508, 0.1465, 0.0623], ["O", "1a", 0.508, 0.6224, 0.3739], ["O", "1a", 0.4889, 0.913, 0.8842], ["O", "1a", 0.5048, 0.4409, 0.563], ["N", "1a", 0.1136, 0.7202, 0.2409], ["N", "1a", 0.0909, 0.0127, 0.7499], ["N", "1a", 0.1162, 0.2221, 0.1998], ["N", "1a", 0.0933, 0.5143, 0.6971], ["N", "1a", 0.5877, 0.2713, 0.7485], ["N", "1a", 0.5914, 0.7731, 0.7002], ["N", "1a", 0.6164, 0.9776, 0.242], ["N", "1a", 0.619, 0.4806, 0.1941]], "relaxed_in": "r²SCAN", "starting_structure": "a calculated one from the Materials Project"}, "ground_state": {"method": "r²SCAN", "program": "dft", "energy_above_hull_meV_per_atom": 3, "band_gap_eV": 4.4, "magnetic_order": "none"}, "notes_on_the_results": {"notes": ["Under pressure the structure rearranges, with atoms moving by up to 0.13 Å, so the numbers that follow may be far off, and don't count as results. With 2% less and more volume (steps of 0.02 in ln V), and the shape and atoms relaxed, the pressure changes by +1.49 and −1.74 GPa, which is a bulk modulus of 80.9 GPa. Each 1% of volume changes a by 0.24%, b by 0.48% and c by 0.28%, and the angles too. The r²SCAN gap changes by −248 meV when squeezed and by +216 meV when stretched. Those make no single slope. The squeezed side alone gives a dE/d ln V of 12.40 eV and the stretched side 10.78, and neither counts as a result. The least direct gap changes by −248 meV when squeezed and by +216 meV when stretched. Those make no single slope. The squeezed side alone gives a dE/d ln V of 12.40 eV and the stretched side 10.78, and neither counts as a result."]}, "run_times": {"this_property": ["r²SCAN relaxation in a fixed cell, 11 runs (28 atoms, 100 k-points): from 56 s (4 steps) to 91 s (6 steps) on 16 vCPUs (AMD EPYC), summing to 14 min.", "r²SCAN single point with band energies, 3 runs (28 atoms, bands at 48 k-points): from 21 s (24 k-points) to 24 s (32 k-points) on 16 vCPUs (AMD EPYC), summing to 68 s.", "Together these used 4.0 vCPU-hours."]}}